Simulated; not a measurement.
{"formula": "NaAgPuCl6", "space_group": "P-31c", "property": "electric field gradients and quadrupole couplings", "method": {"name": "r²SCAN+U (U = 1 eV on Pu)", "program": "dft", "known_error": "In our tests on 74 crystals, none a known magnet or with a U, 83 quadrupole couplings lay typically 10% from the measured ones, but small ones can be far off, and in four salts with nearly degenerate d orbitals Fe's Mössbauer splittings were mostly 1.6 to 3 times too large."}, "notes": ["The gradients are for atoms at rest. Vzz is the tensor's principal value of largest size. A coupling is the size of eQVzz/h, for the isotope's tabulated quadrupole moment Q (Stone, IAEA, INDC(NDS)-0833, 2021).", "Spin–orbit coupling is left out, which can move the gradients at and beside Pu. In our tests it moved some heavy elements' by next to nothing, and Bi's in Bi₂Se₃ by over half.", "The remaining notes are on the crystal's structure and ground state.", "r²SCAN+U can choose the wrong magnetic order, or give one to a crystal that really has none."], "caution": "The crystal's structure or ground state is in some doubt; see the notes after the results.", "structure": {"cell": {"a": 6.838, "c": 11.864}, "sites": [["Na", "2c", "1/3", "2/3", 0.25], ["Ag", "2b", 0, 0, 0], ["Pu", "2d", "2/3", "1/3", 0.25], ["Cl", "12i", 0.0186, 0.3476, 0.6263]], "relaxed_in": "r²SCAN+U (U = 1 eV on Pu)", "starting_structure": "a calculated one from the Alexandria database"}, "values": {"sites": {"Na": {"Vzz_1e21_V_per_m2": 0.162, "asymmetry": 0.52, "isotope": "23Na", "quadrupole_coupling_size_MHz": 0.407, "highest_NQR_line_MHz": 0.212}, "Ag": {"Vzz_1e21_V_per_m2": 0.23, "asymmetry": 0.62}, "Pu": {"Vzz_1e21_V_per_m2": null}, "Cl": {"Vzz_1e21_V_per_m2": 7.91, "asymmetry": 0.57, "isotope": "35Cl", "quadrupole_coupling_size_MHz": 15.6, "highest_NQR_line_MHz": 8.23}}}, "ground_state": {"method": "r²SCAN+U", "program": "dft", "energy_above_hull_meV_per_atom": 7, "magnetic_order": "ferromagnetic", "kind_of_order_is_decided_in_this_method": false}, "notes_on_the_results": {"notes": ["In 10²¹ V/m², Vzz comes out as −22.0 (asymmetry 0.18) at Pu. That isn't given as a value, since the f shell may be partly filled, and this calculation can't be relied on for which of its orbitals are filled.", "By Löwdin's projections, Cl's p orbital along the axis of Vzz holds 1.73 electrons, and the two across it 1.85 each on average. These counts move charge from anions to cations, so they compare only between sites with like neighbours, and to about 0.03 electron. In our tests an imbalance of under 0.2 electron followed the gradient poorly.", "The gradients are those of the magnetic state, whose order, uneven filling of the orbitals or slight distortion can give a site a gradient or an asymmetry that the structure's symmetry forbids. Where it makes a site's atoms differ, the largest is given. Vzz runs from +6.42 to +7.91 at Cl. An NQR line leaves out the hyperfine field of that order, which would split it.", "The remaining notes are on the crystal's structure and ground state.", "The ground state's moments on plutonium are the spins alone, without the orbital moments that spin–orbit coupling brings. The real moments on plutonium, and their order, may be quite different, or they may vanish.", "The magnetic order is undecided, since the lowest states are too close to rank with confidence.", "An order of the f orbitals strains the crystal by up to 0.7% and shifts atoms by up to 0.05 Å, which is averaged out in the structure that is given.", "The electrons with a U may settle in several states, and this is the lowest that a search found in this cell."]}, "run_times": {"this_property": ["r²SCAN+U single point with electric field gradients (18 atoms, 80 k-points, spin-polarised): 66 s on 16 vCPUs (AMD EPYC).", "r²SCAN+U single point (18 atoms, 80 k-points, spin-polarised): 65 s on 16 vCPUs (AMD EPYC).", "Together these used 35 vCPU-minutes."]}}